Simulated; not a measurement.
{"title": "On MgF₂(110), one Mg atom takes 2 CH₃COO in exchange for the surface's halide", "sort": "ligand exchange", "process": "A model of a step in thermal atomic layer etching. Materials and reagents are varied systematically, so this pair needn't be a known or workable etch.", "surface": "MgF₂(110). The reacting atom is one of the top Mg atoms, chosen for its low coordination. It starts with 5 F as neighbours, of which no F is terminal.", "notation": "Each energy is that of its equation's right side less the left, so it's negative where energy is released. What isn't in square brackets is a gas.", "series": [{"series": "On fluorides and fluorinated surfaces, a metal atom takes 2 CH₃COO in exchange for the surface's halide", "what_changes": "the surface", "here": "MgF₂(110)"}, {"series": "On MgF₂(110), one Mg atom takes 2 of an anionic ligand in exchange for the surface's halide", "what_changes": "the ligand", "here": "CH₃COO"}, {"series": "On MgF₂(110), one Mg atom takes one CH₃COO after another", "what_changes": "their number", "here": 2}, {"series": "On fluorides and fluorinated surfaces, a metal atom takes as many CH₃COO as its valence", "what_changes": "the surface", "here": "MgF₂(110)"}], "method": {"slab": "The slab was cut from the crystal, at r²SCAN+rVV10's lattice, as a stoichiometric and nonpolar one whose ending the learned potential PET-MAD chose. Both its sides were relaxed in r²SCAN+rVV10 before its lowest atoms were held. For this record DFT relaxed all but the 40 held atoms of the slab's 144 (Mg₄₈F₉₆), in a periodic cell of 13.02 by 13.78 Å at 62° (1.58 nm²) that is 30 Å high.", "dft": "Plane-wave PAW DFT in our DFT code, with a cutoff of 570 eV (around which the plane waves fade out), the Γ point alone, Gaussian smearing of 0.02 eV and a dipole correction. Each gas is one molecule in a box, at the same cutoff. Structures were converged on r²SCAN+rVV10's own forces, to 0.03 eV/Å unless a doubt says otherwise, by our optimiser, in which a learned potential only chooses the next point. Each energy is then a single point with a search for lower electronic states, magnetic ones included. The values in HSE06-D3(BJ), rev-vdW-DF2, RPBE and ωB97M-V are such single points on r²SCAN+rVV10's structures, and not those methods' own minima or saddles. RPBE has no dispersion term, so can put a state that dispersion binds, as it does a large adsorbed molecule, far too high.", "search": "Each changed surface was searched with the potential PET-MAD-S 1.6, learned from r²SCAN without spin, with D3(BJ) added, in 144 to 528 relaxations from random starts, short hot dynamics, ligands placed anew and hops of anions. Only forms in which every ligand is whole and bonded to the reacting atom, and no other metal atom has moved by over 1.6 Å, were counted. Those counts include a deeper search, from new starts and with more moves of anions, for the surface with 2 CH₃COO on its Mg atom and 2 F fewer and the surface without its Mg atom and 2 F. The vacancy was also searched without the limit on moves. Molecules' shapes and spins were searched with the learned potential OrbMol-v2. DFT relaxed the lowest one or few of each, and its own lowest is given. A lower form may exist.", "crystal": "The bulk crystal is MgF₂ in the space group P4_2/mnm, relaxed in r²SCAN+rVV10, with a 5×5×7 mesh of k-points."}, "known_errors": ["This sort missed our check against the temperatures at which chlorosilanes and TiCl₄ begin to etch fluoride powders, which tests only an order. Over 17 cases, the energy of an atom's whole removal from one flat face in r²SCAN+rVV10 put 28 of 38 like pairs (74%) in the measured order, where the mark was 75% and chance gives 50%. Those cases rest on seven slabs, and no other ligand or sort of surface was tested.", "A search with twice the effort and another seed led DFT to a form of one of the changed surfaces over 0.1 eV lower in 11 of 46 repeated cases (by up to 1.33 eV). Those repeats were made without any deeper search. On halides, slabs with 1.5 to 2.1 times the atoms changed 12 cases' energies by 0.076 eV on average (2.1% of their mean size), and by at most 0.22. VASP, on the same structures and where it found the same total moments, changed 26 cases' energies by 0.035 eV on average (1.3% of their mean size), and by at most 0.18. A finer k-mesh changed 24 cases' energies by 0.007 eV on average (0.2% of their mean size), and by at most 0.08.", "With two or more ligands on the atom, one search alone can miss a far lower form. ", "Molecules and crystals passed our check of the changes between like cases, against measured or tabulated enthalpies, which include the vibrations that these energies lack. r²SCAN+rVV10's mean errors, with their shares of the enthalpies' mean size, were 0.17 eV (5%) for 19 sublimations of halides, 0.10 eV (9%) for 13 gaseous dimers and adducts, 0.31 eV (33%) for 9 gas reactions that each exchange two to four F for Cl (half of it from InF₃ alone) and 0.33 eV (35%) for 4 reactions that form gaseous acetylacetonates. In the first two groups its values mostly lie above the enthalpies. On r²SCAN+rVV10's structures the four shares were 4, 8, 50 and 52% in HSE06-D3(BJ); 11, 10, 39 and 46% in rev-vdW-DF2; 43, 42, 41 and 53% in RPBE; 4, 5, 35 and 24% in ωB97M-V.", "Energies are electronic ones, extrapolated to no smearing, with no zero-point, thermal or entropy terms and no spin–orbit coupling. They hold for this slab and coverage, and the slab's size wasn't varied for this case.", "These are differences between minima. No barrier was calculated, nor any decomposition of the ligands, and each gas is the one written molecule, though some would condense or form larger ones."], "values": [{"quantity": "energy to take up the last ligand from its acid", "definition": "[the surface with 1 CH₃COO on its Mg atom and 1 F fewer] + CH₃COOH → [the surface with 2 CH₃COO on its Mg atom and 2 F fewer] + HF", "eV": {"r²SCAN+rVV10": 0.1, "HSE06-D3(BJ)": 0.12, "rev-vdW-DF2": 0.23, "RPBE": 0.94, "ωB97M-V": 0.04}, "agreement": "The 4 methods with dispersion agree on the sign, and span 0.19 eV. RPBE, without dispersion, has the same sign as r²SCAN+rVV10."}, {"quantity": "energy for the atom to leave with its ligands", "definition": "[the surface with 2 CH₃COO on its Mg atom and 2 F fewer] → [the surface without its Mg atom and 2 F] + Mg(CH₃COO)₂", "eV": {"r²SCAN+rVV10": 5.64, "HSE06-D3(BJ)": 5.36, "rev-vdW-DF2": 4.8, "RPBE": 2.72, "ωB97M-V": 5.53}, "agreement": "The 4 methods with dispersion agree on the sign, and span 0.84 eV, or 15% of r²SCAN+rVV10's value. RPBE, without dispersion, has the same sign as r²SCAN+rVV10."}, {"quantity": "energy for the atom to leave as its plain halide", "definition": "[the starting surface] → [the surface without its Mg atom and 2 F] + MgF₂", "eV": {"r²SCAN+rVV10": 6.21, "HSE06-D3(BJ)": 5.95, "rev-vdW-DF2": 5.42, "RPBE": 4.37, "ωB97M-V": 5.95}, "agreement": "The 4 methods with dispersion agree on the sign, and span 0.79 eV, or 13% of r²SCAN+rVV10's value. RPBE, without dispersion, has the same sign as r²SCAN+rVV10."}, {"quantity": "energy of the whole removal from this site", "definition": "[the starting surface] + 2 CH₃COOH → [the surface without its Mg atom and 2 F] + Mg(CH₃COO)₂ + 2 HF", "eV": {"r²SCAN+rVV10": 5.27, "HSE06-D3(BJ)": 5.0, "rev-vdW-DF2": 4.66, "RPBE": 3.73, "ωB97M-V": 5.06}, "agreement": "The 4 methods with dispersion agree on the sign, and span 0.61 eV, or 12% of r²SCAN+rVV10's value. RPBE, without dispersion, has the same sign as r²SCAN+rVV10."}, {"quantity": "energy of the vacancy's healing", "definition": "[the surface without its Mg atom and 2 F] → [the surface without its Mg atom and 2 F, with its other metal atoms free to change sites]", "eV": {"HSE06-D3(BJ)": -0.99, "rev-vdW-DF2": -1.0, "RPBE": -0.99, "ωB97M-V": -1.03}}, {"quantity": "energy of the whole removal from the bulk crystal", "definition": "[one Mg atom's share of the bulk crystal] + 2 CH₃COOH → Mg(CH₃COO)₂ + 2 HF", "eV": {"r²SCAN+rVV10": 3.44, "HSE06-D3(BJ)": 3.29, "rev-vdW-DF2": 3.05, "RPBE": 2.4, "ωB97M-V": 3.29}, "agreement": "The 4 methods with dispersion agree on the sign, and span 0.39 eV, or 11% of r²SCAN+rVV10's value. RPBE, without dispersion, has the same sign as r²SCAN+rVV10."}], "notes": ["In the search for the surface with 2 CH₃COO on its Mg atom and 2 F fewer, the learned potential met a form 0.48 eV below its own lowest, in which a ligand was no longer bonded to the reacting atom, and which DFT didn't calculate. That form was passed over, so the state may be metastable.", "The energies of leaving and removal are to the vacancy at the atom's own site. Adding the energy of healing gives them once its neighbours have moved."], "states": {"about": "All of these are r²SCAN+rVV10's, unless a key names another method. An atom's number is its place in the cell, and a bonded neighbour is any atom within about 1.3 times the sum of the covalent radii. A slab's gap and edges are those of the whole thin slab at its k-points, surface states and underside included, so they aren't the material's own. Where a molecule has no bound empty level, its LUMO is a state of its box. The dipole is the whole cell's, and is positive where its positive end is on top. Numbers differ from state to state. Positions are those of the reacting atom, its ligands and their bonded neighbours, or of the atoms around a vacancy, with the vacuum along +z.", "each": [{"state": "the starting surface", "formula": "Mg₄₈F₉₆", "bonded_neighbours_Å": {"Mg47": "F111 1.91, F96 1.96, F128 1.96, F121 1.96, F118 1.96"}, "bonds_that_tie_it_to_the_surface_Å": {"Mg47": [1.91, 1.96, 1.96, 1.96, 1.96]}, "bader_charges_e": {"Mg47": 1.8}, "gap_eV": {"r²SCAN+rVV10": 6.8, "HSE06-D3(BJ)": 8.13}, "band_edges_from_the_vacuum_eV": {"r²SCAN+rVV10": {"highest_filled": -9.19, "lowest_empty": -2.39}, "HSE06-D3(BJ)": {"highest_filled": -10.33, "lowest_empty": -2.2}}, "dipole_e_Å": 0.01, "positions_Å": "Mg47 3.25 3.04 13.72; F96 2.03 4.55 13.90; F111 3.25 3.04 11.81; F118 4.48 1.52 13.90; F121 4.49 4.55 13.90; F128 2.03 1.52 13.91"}, {"state": "the surface with 1 CH₃COO on its Mg atom and 1 F fewer", "formula": "Mg₄₈C₂H₃O₂F₉₅", "bonded_neighbours_Å": {"Mg47": "F96 2.00, F128 2.00, F111 2.01, F121 2.02, F118 2.02, O144 2.03"}, "bonds_that_tie_it_to_the_surface_Å": {"Mg47": [2.0, 2.0, 2.01, 2.02, 2.02]}, "ligands'_bonds_to_metal_atoms_Å": ["CH₃COO: O144–Mg47 2.03, O147–Mg34 2.06, O147–Mg36 2.06"], "rise_from_its_starting_place_Å": 0.15, "bader_charges_e": {"Mg47": 1.79, "O144": -1.31, "O147": -1.4, "sum over the ligands": -0.87}, "gap_eV": {"r²SCAN+rVV10": 5.71, "HSE06-D3(BJ)": 6.87}, "dipole_e_Å": 0.38}, {"state": "the surface with 2 CH₃COO on its Mg atom and 2 F fewer", "formula": "Mg₄₈C₄H₆O₄F₉₄", "other_starts_relaxed_by_dft_lie_higher_by_eV": [0.29], "bonded_neighbours_Å": {"Mg47": "F117 2.00, F120 2.00, F110 2.00, F127 2.01, O150 2.04, O146 2.10"}, "bonds_that_tie_it_to_the_surface_Å": {"Mg47": [2.0, 2.0, 2.0, 2.01]}, "ligands'_bonds_to_metal_atoms_Å": ["CH₃COO: O143–Mg48 2.04, C144–Mg48 2.46, O146–Mg22 2.14, O146–Mg47 2.10, O146–Mg48 2.18", "CH₃COO: O150–Mg47 2.04, O153–Mg34 2.06, O153–Mg36 2.07"], "rise_from_its_starting_place_Å": 0.15, "bader_charges_e": {"Mg47": 1.79, "O143": -1.29, "O146": -1.41, "O150": -1.32, "O153": -1.39, "sum over the ligands": -1.74}, "gap_eV": {"r²SCAN+rVV10": 5.79, "HSE06-D3(BJ)": 6.95}, "band_edges_from_the_vacuum_eV": {"r²SCAN+rVV10": {"highest_filled": -7.57, "lowest_empty": -1.78}, "HSE06-D3(BJ)": {"highest_filled": -8.53, "lowest_empty": -1.59}}, "dipole_e_Å": 0.53, "positions_Å": "Mg22 0.01 4.54 13.93; Mg34 6.54 1.48 13.82; Mg36 6.56 4.59 13.79; Mg47 3.42 2.99 13.87; Mg48 3.39 6.13 13.80; F110 3.18 3.04 11.88; F117 4.58 1.40 13.57; F120 4.59 4.59 13.56; F127 2.09 1.50 14.00; O143 3.14 5.88 15.81; C144 2.34 4.94 15.69; C145 1.67 4.31 16.86; O146 2.08 4.51 14.45; H147 0.67 4.73 16.93; H148 2.23 4.55 17.76; H149 1.57 3.24 16.72; O150 4.18 2.93 15.77; C151 5.38 3.13 16.03; C152 5.79 3.55 17.40; O153 6.31 3.04 15.14; H154 4.97 3.46 18.11; H155 6.66 2.97 17.72; H156 6.11 4.59 17.33"}, {"state": "CH₃COOH", "formula": "C₂H₄O₂", "bonded_neighbours_Å": {"H1": "O2 0.97"}, "bader_charges_e": {"H1": 0.59, "O5": -1.23}}, {"state": "HF", "formula": "HF", "bonded_neighbours_Å": {"H1": "F2 0.92"}, "bader_charges_e": {"H1": 0.72, "F2": -0.72}}, {"state": "the surface without its Mg atom and 2 F", "formula": "Mg₄₇F₉₄", "other_starts_relaxed_by_dft_lie_higher_by_eV": [0.09, 0.3], "bonded_neighbours_Å": {"F109": "Mg31 1.88, Mg29 1.89", "F94": "Mg47 1.87, Mg22 1.88", "F116": "Mg46 1.85, Mg34 1.88", "F125": "Mg20 1.86, Mg46 1.88", "Mg47": "F94 1.87, F131 1.89, F112 1.94, F97 2.03, F121 2.07", "Mg36": "F130 1.87, F131 1.88, F117 1.92, F119 2.04, F118 2.06", "Mg22": "F94 1.88, F127 1.89, F96 1.94, F126 1.98, F95 2.09", "Mg20": "F125 1.86, F133 1.90, F124 1.94, F126 1.99, F93 2.02"}, "gap_eV": {"r²SCAN+rVV10": 6.23, "HSE06-D3(BJ)": 7.53}, "dipole_e_Å": 0.28, "positions_Å": "Mg20 -0.02 1.34 13.72; Mg22 0.05 4.73 13.71; Mg36 6.48 4.38 13.76; Mg47 3.29 5.99 13.79; F94 1.91 4.73 13.98; F109 3.29 3.06 11.81; F116 4.62 1.34 13.96; F125 1.82 1.34 13.99"}, {"state": "Mg(CH₃COO)₂", "formula": "MgC₄H₆O₄", "bonded_neighbours_Å": {"Mg1": "O12 1.99, O2 1.99, O5 2.00, O9 2.00, C10 2.30, C3 2.30"}, "bader_charges_e": {"Mg1": 1.75, "O2": -1.33, "O5": -1.33, "O9": -1.33, "O12": -1.33}, "homo_lumo_gap_eV": {"r²SCAN+rVV10": 6.31, "HSE06-D3(BJ)": 7.53}, "positions_Å": "Mg1 7.87 9.10 9.96; O2 7.87 9.11 11.96; C3 8.40 7.95 11.89; C4 8.77 7.22 13.14; O5 8.63 7.43 10.75; H6 9.70 7.64 13.52; H7 8.01 7.38 13.90; H8 8.92 6.16 12.94; O9 8.49 10.39 8.57; C10 7.34 10.25 8.04; C11 6.98 11.01 6.80; O12 6.48 9.47 8.58; H13 6.32 11.83 7.09; H14 7.86 11.42 6.32; H15 6.42 10.37 6.12"}, {"state": "MgF₂", "formula": "MgF₂", "bonded_neighbours_Å": {"Mg1": "F3 1.74, F2 1.74"}, "bader_charges_e": {"Mg1": 1.78, "F3": -0.89}}, {"state": "the surface without its Mg atom and 2 F, with its other metal atoms free to change sites", "formula": "Mg₄₇F₉₄", "bonded_neighbours_Å": {"Mg22": "F95 1.91, F110 1.92, F120 1.97, F117 1.98, F127 1.99", "F110": "Mg22 1.92, Mg29 1.98, Mg31 1.99", "F117": "Mg46 1.95, Mg22 1.98, Mg34 2.05", "F95": "Mg22 1.91, Mg47 1.91", "F127": "Mg46 1.99, Mg22 1.99, Mg20 2.01", "F120": "Mg22 1.97, Mg47 1.97, Mg36 1.98", "Mg20": "F94 1.87, F133 1.90, F126 1.96, F93 2.01, F127 2.01", "Mg24": "F97 1.87, F128 1.90, F100 1.96, F99 2.01, F98 2.01"}, "gap_eV": {"r²SCAN+rVV10": 6.66, "HSE06-D3(BJ)": 7.96}, "dipole_e_Å": 0.46}]}, "run_times": ["r²SCAN+rVV10 relaxation in our DFT code, with the learned potential PET-MAD choosing the steps, 8 runs (141 to 156 atoms): 34 to 261 s each on 16 vCPUs (AMD EPYC, Intel Xeon).", "r²SCAN+rVV10 single point in our DFT code, with a search for lower electronic states, 8 runs (141 to 156 atoms): 56 to 147 s each on 16 vCPUs (AMD EPYC, Intel Xeon, Intel Xeon 6975P-C).", "search for low forms with the learned potential PET-MAD and D3(BJ), 7 runs (141 to 156 atoms): 1,752 to 4,183 s each on 16 vCPUs (AMD EPYC, Intel Xeon).", "search for low forms with the learned potential PET-MAD and D3(BJ) (144 atoms): 3,133 s on 32 vCPUs (AMD EPYC).", "rev-vdW-DF2 single point in our DFT code, with a search for lower electronic states, 5 runs (141 to 156 atoms): 37 to 167 s each on 16 vCPUs (AMD EPYC, Intel Xeon).", "RPBE single point in our DFT code, with a search for lower electronic states, 5 runs (141 to 156 atoms): 31 to 139 s each on 16 vCPUs (AMD EPYC, Intel Xeon).", "HSE06-D3(BJ) single point in our DFT code, with a search for lower electronic states, 2 runs (144 to 156 atoms): 17 to 19 s each on one H100.", "ωB97M-V single point in our DFT code, with a search for lower electronic states, 3 runs (141 to 144 atoms): 32 to 34 s each on one H200.", "HSE06-D3(BJ) single point in our DFT code, with a search for lower electronic states (150 atoms): 701 s on 16 vCPUs (Intel Xeon).", "ωB97M-V single point in our DFT code, with a search for lower electronic states (150 atoms): 1,977 s on 16 vCPUs (Intel Xeon).", "ωB97M-V single point in our DFT code, with a search for lower electronic states (156 atoms): 43 s on one H100.", "search for a molecule's low forms with the learned potential OrbMol-v2, 4 runs (2 to 15 atoms): 14 to 59 s each on 8 vCPUs (AMD EPYC, Intel Xeon).", "r²SCAN+rVV10 relaxation of a molecule in our DFT code, with the learned potential OrbMol-v2 choosing the steps, 4 runs (2 to 15 atoms): 12 to 29 s each on 16 vCPUs (AMD EPYC).", "r²SCAN+rVV10 single point of a molecule in our DFT code, with a search for lower electronic states, 4 runs (2 to 15 atoms): 31 to 61 s each on 8 vCPUs (AMD EPYC).", "rev-vdW-DF2 single point of a molecule in our DFT code, with a search for lower electronic states, 4 runs (2 to 15 atoms): 17 to 36 s each on 8 vCPUs (AMD EPYC).", "RPBE single point of a molecule in our DFT code, with a search for lower electronic states, 4 runs (2 to 15 atoms): 9 to 21 s each on 8 vCPUs (AMD EPYC).", "HSE06-D3(BJ) single point of a molecule in our DFT code, with a search for lower electronic states, 3 runs (2 to 8 atoms): 19 to 28 s each on 8 vCPUs (AMD EPYC).", "ωB97M-V single point of a molecule in our DFT code, with a search for lower electronic states, 3 runs (2 to 8 atoms): 62 to 117 s each on 8 vCPUs (AMD EPYC).", "HSE06-D3(BJ) single point in our DFT code, with a search for lower electronic states, 2 runs (141 atoms): 14 to 17 s each on one H200.", "HSE06-D3(BJ) single point of a molecule in our DFT code, with a search for lower electronic states (15 atoms): 15 s on one H200.", "ωB97M-V single point of a molecule in our DFT code, with a search for lower electronic states (15 atoms): 24 s on one H200.", "r²SCAN+rVV10 single point of the bulk crystal in our DFT code, with a search for lower electronic states (6 atoms): 4 s on 16 vCPUs (AMD EPYC).", "rev-vdW-DF2 single point of the bulk crystal in our DFT code, with a search for lower electronic states (6 atoms): 4 s on 16 vCPUs (AMD EPYC).", "RPBE single point of the bulk crystal in our DFT code, with a search for lower electronic states (6 atoms): 3 s on 16 vCPUs (AMD EPYC).", "HSE06-D3(BJ) single point of the bulk crystal in our DFT code, with a search for lower electronic states (6 atoms): 53 s on 16 vCPUs (AMD EPYC).", "ωB97M-V single point of the bulk crystal in our DFT code, with a search for lower electronic states (6 atoms): 18 s on one H200."]}